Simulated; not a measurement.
{"formula": "SiO2", "space_group": "P3_221", "property": "dielectric response", "method": {"name": "r²SCAN perturbation theory, at 0 K", "program": "dft", "known_error": "In our tests against measurements, in r²SCAN, electronic permittivities of main-group and closed-shell compounds were typically 4% too high (65 crystals), and static ones under 20 were 4% off (85, mostly measured at room temperature)."}, "notes": ["The indices and the reflectance, at normal incidence, hold well below the gap and above the vibrations, and the polarisability is by Clausius and Mossotti's relation. A single permittivity is a mean over directions, and the single index and the reflectance follow from the mean electronic permittivity. The principal indices are listed lowest first, and the birefringence is their spread.", "Tensors have x along a and y in the plane of a and b, and a Born tensor is that of the atom at its site's listed position, with a row for each direction of the field.", "The listed frequencies are harmonic, at Γ and transverse, with each degenerate set given once. Stability away from Γ wasn't calculated.", "The static permittivity is for a cell that keeps its shape, so it leaves out any part from a piezoelectric strain.", "The remaining notes are on the crystal's structure and ground state.", "The gap in r²SCAN is typically 20 to 30% too narrow, by our tests."], "structure": {"cell": {"a": 4.922, "c": 5.417}, "sites": [["Si", "3a", 0.4692, 0, "2/3"], ["O", "6c", 0.1446, 0.7313, 0.5485]], "relaxed_in": "r²SCAN", "starting_structure": "a measured one from the Crystallography Open Database"}, "values": {"static_permittivity": 4.46, "electronic_permittivity": 2.38, "ionic_permittivity": 2.08, "refractive_index": 1.54, "principal_refractive_indices": [1.54, 1.54, 1.549], "birefringence": 0.009, "reflectance_below_the_gap": 0.046, "electronic_polarisability_Å3_per_formula_unit": 2.85, "static_permittivity_tensor": [[4.4, 0, 0], [0, 4.4, 0], [0, 0, 4.6]], "electronic_permittivity_tensor": [[2.37, 0, 0], [0, 2.37, 0], [0, 0, 2.4]], "born_charges_e": [{"site": "Si", "mean": 3.38, "tensor": [[3.02, 0, 0], [0, 3.66, -0.28], [0, 0.25, 3.45]]}, {"site": "O", "mean": -1.69, "tensor": [[-1.33, -0.5, -0.33], [-0.46, -2.01, -0.7], [-0.27, -0.74, -1.73]]}], "infrared_active_frequencies_cm-1": [129, 264, 361, 390, 448, 493, 695, 775, 795, 1072, 1080, 1164], "permittivity_that_each_adds": [0.0, 0.03, 0.23, 0.24, 0.53, 0.24, 0.02, 0.04, 0.08, 0.45, 0.23, 0.01], "other_optical_frequencies_cm-1": [211, 353, 463, 1088], "highest_polar_longitudinal_frequency_cm-1": 1243}, "measured": ["The measured highest infrared-active phonon that isn't an LO mode is 1157 cm⁻¹, at 1.5 K, by infrared reflectivity, on a single crystal (Winta et al., arXiv:1902.03072, 2019).", "The measured static permittivity is 4.64, along c, at 1 kHz, at 300 K, by the method of substitution, on a single crystal (Fontanella et al., Journal of Applied Physics, 1974).", "The measured static permittivity is 4.52, in the basal plane, at 1 kHz, at 300 K, by the method of substitution, on a single crystal (Fontanella et al., Journal of Applied Physics, 1974).", "The measured refractive index is 1.553, for light polarised along c, in white light, by grain immersion in oils, on grains of a natural crystal (Swanson et al., NBS Circular 539, 1954).", "The measured refractive index is 1.544, for light polarised in the basal plane, in white light, by grain immersion in oils, on grains of a natural crystal (Swanson et al., NBS Circular 539, 1954).", "A measured frequency includes anharmonicity, which a harmonic one leaves out, and a mode that the measurement doesn't see can lie higher.", "A static permittivity can change greatly with temperature where a phonon is soft.", "An index that is measured with visible or near-infrared light lies above its long-wavelength limit, and the more so the nearer the light is to the gap.", "Measured: electronic permittivity 2.4 (α-quartz).", "Measured: highest zone-centre phonon 1157 cm⁻¹ (1.5 K, infrared reflectivity fit).", "Measured: refractive index 1.5442 (α-quartz, at 589.2 nm).", "Measured: refractive index 1.553 (quartz, at 589.3 nm, 293 K).", "Measured: refractive index 1.542 (quartz, single crystal, at 589.3 nm).", "Measured: size of the birefringence 0.009 (quartz (amethyst), single crystal).", "Measured: static permittivity 4.58 (quartz).", "Measured: static permittivity 4.5 (hexagonal, at 1 MHz).", "Measured: static permittivity 4.6 (α-quartz, single crystal)."], "ground_state": {"method": "r²SCAN", "program": "dft", "energy_above_hull_meV_per_atom": 0, "magnetic_order": "none"}, "notes_on_the_results": {"notes": ["Of the 2.08 that the ions add to the mean permittivity, 0.53 comes from the vibration at 448 cm⁻¹ (kinetic energy 80% O and 20% Si), 0.45 from that at 1072 cm⁻¹ (76% O and 24% Si) and 0.24 from that at 390 cm⁻¹ (70% O and 30% Si). The lowest vibration that adds 0.1 or more is at 361 cm⁻¹ (89% O and 11% Si), and adds 0.23. The polar vibrations' mean frequency, weighted by what each adds and taken over inverse squares, is 514 cm⁻¹. That leaves out those under 361 cm⁻¹, which together add only 0.04.", "The lowest optical vibration's kinetic energy is 95% O, and the highest one's 85% O and 15% Si."]}, "run_times": {"this_property": ["r²SCAN DFPT Γ-point phonons, permittivity and Born charges with their ground state (9 atoms, 5×5×5 k-mesh): 54 s on 16 vCPUs (Intel Xeon)."]}}